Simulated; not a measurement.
{"material": "amorphous SiO₂/largely crystalline HfO₂ with an oxide layer of 50% La and 50% Y", "family": "dipole layers between amorphous silica and largely crystalline hafnia", "design": {"dopant": "Y", "codopant": "La", "share": 50}, "added_cations_1e14_per_cm2": {"La": 3.63, "Y": 3.63}, "method": "Learned potentials made this structure. NEP89 quenched the two films, and PET-MAD relaxed them, and then, with every mass set to 25 u, melted the middle of the stack at 5000 K, held it at 3200 K for 4.5 ps, cooled it to 1400 K in 9 ps and then to 100 K, and relaxed it. r²SCAN at 500 eV (PAW, Γ point, dipole correction) then relaxed it for up to 12 steps, towards 0.12 eV/Å. Atoms tagged 0 stayed where the potentials put them, and those tagged 2 moved as one body. The undoped stacks' and crystalline oxides' values were calculated beforehand in the DFT code, with the same PAW files. A threshold shift is the vacuum step of a blank, which is the same stack with a layer of HfO₂, less this stack's.", "check_against_measurements": "This method missed its check: for six elements, differences between mean shifts were 0.32 V off, where 0.25 was allowed and predicting no change gives 0.44. That supports a large change's direction, and not its size. The other quantities are unchecked. Measured with Y alone, in other stacks: −0.14 V for 0.1 nm of its oxide, and −0.22 V for 0.7 nm (Zheng et al., IEEE Transactions on Electron Devices, 2022).", "limits": "There is no silicon channel, gate metal or fixed charge, and the layer was put at the interface by hand. The potentials have no explicit long-range electrostatics. PET-MAD's energies favour large dipoles more than r²SCAN's do, so it probably exaggerates differences between layers. The slab's free faces can set its gap. The melt's height is fixed by an assumed volume for each oxide, which the added thickness mostly repeats.", "note": "This is one small glass. Its step scatters from glass to glass by 0.6 to 1.2 V, depending on the layer, so only the mean of many is a prediction. A state's shares are as the DFT code divides it among the atoms, and another division would give other shares.", "zero_of_the_shifts": "The blank only adds HfO₂ to HfO₂, which should shift nothing, yet its vacuum step lies 0.26 ± 0.05 V from that of the stack with no layer, for an unknown cause. So the zero of these shifts is unsure by about that much, and those from the blank were mostly more negative than the measured ones.", "threshold_shift_of_all_cells_V": {"mean": -0.47, "standard_error": 0.073, "cells": 127, "mean_from_the_stack_with_no_layer": -0.209}, "r2SCAN": {"vacuum_step_hafnia_less_silica_eV": -0.773, "slab_gap_eV": 4.595, "highest_filled_state_shares": {"Si": 0.0, "O": 0.95, "Hf": 0.04, "La": 0.0, "Y": 0.0}, "lowest_empty_state_shares": {"Si": 0.0, "O": 0.4, "Hf": 0.6, "La": 0.0, "Y": 0.0}, "threshold_shift_V": -1.011, "largest_force_left_eV_per_angstrom": 0.117, "dopants": {"La": {"effective_coordination_number": 5.68, "oxygen_bond_angstrom": 2.431, "share_of_its_oxygens_on_Si": 0.47, "share_of_its_oxygens_on_Hf": 0.47}, "Y": {"effective_coordination_number": 5.17, "oxygen_bond_angstrom": 2.223, "share_of_its_oxygens_on_Si": 0.43, "share_of_its_oxygens_on_Hf": 0.57}}, "Si_O_Si_bridges": 42, "oxygens_on_one_Si": 12, "O_O_bonds": 0}, "structure_from_the_learned_potentials": {"cell_angstrom": [10.5, 10.5, 30.0], "elements": "Si Si Si O O Si O Si O O O O O Si O Si O Si O O O Si O O Si O O O O O Si Si Si O Si Si O Si O O O O Si O Si O O O O O Si Si O O O Si Si O O O Si O O Si O O O O O O O O O O Hf O Hf Hf Hf O O Hf O O O O O O Hf Hf O Hf Hf O O Hf Hf O O Hf Hf Hf O O O Hf O Hf O Hf Hf O O O O O Hf O O Hf O O O O O O O O O O Hf O O O O O Hf O O Hf O O O Hf La O La O O O O Y La O Y O Y O O O O La O Y", "tags": "01111111100001010101110111110010001100111110011111000000000100001001011121112222112112211221212212122121211122121112112211112121121122212122222111111111111111111111", "positions_angstrom": [[6.223, 4.49, 6.856], [6.285, 4.303, 9.99], [8.804, 4.058, 11.325], [6.678, 1.038, 12.753], [6.939, 6.356, 14.831], [0.711, 5.717, 11.321], [0.886, 4.968, 9.872], [0.732, 0.092, 13.068], [1.787, 5.293, 12.483], [4.187, 0.811, 6.205], [7.568, 8.087, 6.307], [6.368, 3.982, 8.384], [7.666, 4.291, 6.108], [2.937, 5.72, 13.649], [9.73, 7.758, 7.788], [6.508, 0.886, 16.966], [4.166, 2.169, 8.399], [6.405, 9.975, 12.55], [9.373, 4.705, 8.042], [8.18, 3.139, 12.468], [4.494, 4.65, 16.908], [4.058, 9.427, 11.393], [4.89, 8.663, 6.66], [1.198, 9.459, 14.155], [7.406, 7.342, 13.624], [5.238, 5.478, 10.4], [6.651, 6.897, 12.237], [6.752, 9.559, 10.991], [3.679, 10.112, 8.499], [10.27, 10.38, 7.516], [6.936, 9.457, 9.363], [9.988, 9.17, 8.529], [6.169, 7.696, 7.116], [6.127, 0.39, 8.681], [5.193, 6.614, 11.566], [6.6, 2.652, 12.514], [9.416, 6.224, 5.758], [9.2, 7.764, 6.253], [9.866, 5.084, 12.013], [2.91, 4.29, 14.46], [4.235, 6.099, 12.773], [0.138, 9.866, 11.685], [1.061, 8.851, 10.802], [8.571, 9.499, 9.207], [10.389, 3.931, 9.055], [4.604, 7.969, 10.876], [9.628, 3.148, 10.256], [7.727, 4.888, 10.471], [0.676, 7.3, 11.103], [9.011, 7.375, 13.807], [9.216, 4.729, 6.412], [3.746, 9.859, 6.879], [6.428, 7.874, 8.739], [5.076, 3.48, 6.25], [2.205, 9.547, 6.338], [0.645, 10.102, 6.182], [0.906, 2.618, 6.513], [0.977, 9.071, 9.15], [0.717, 1.18, 5.71], [6.034, 2.988, 10.962], [3.995, 2.358, 6.779], [5.842, 6.102, 6.818], [2.51, 2.918, 6.387], [4.596, 0.791, 9.162], [4.36, 0.404, 10.709], [0.59, 2.769, 8.133], [10.373, 3.712, 5.836], [2.497, 9.178, 11.406], [10.183, 8.895, 5.487], [0.056, 7.634, 16.283], [7.16, 9.033, 13.654], [5.902, 3.435, 13.699], [9.774, 4.654, 22.691], [1.213, 5.034, 16.97], [8.0, 4.811, 19.05], [2.76, 6.187, 18.8], [1.024, 0.519, 22.984], [6.273, 8.428, 24.08], [2.769, 3.181, 24.083], [6.273, 9.902, 22.691], [6.429, 1.017, 18.669], [9.801, 2.211, 20.409], [6.273, 1.929, 22.498], [0.98, 0.772, 20.782], [2.634, 0.893, 18.785], [4.521, 1.885, 24.456], [1.023, 1.89, 24.456], [4.561, 0.828, 20.767], [6.263, 2.224, 20.379], [9.773, 3.183, 24.083], [2.774, 9.904, 22.697], [9.795, 7.478, 20.334], [6.27, 3.18, 24.082], [9.807, 6.076, 18.877], [1.023, 7.138, 24.456], [9.776, 8.432, 24.085], [2.708, 3.832, 16.537], [2.774, 1.932, 22.497], [2.733, 3.577, 18.624], [4.523, 0.518, 22.982], [4.521, 5.766, 22.976], [8.054, 9.992, 19.182], [6.276, 7.178, 22.494], [4.515, 5.987, 20.828], [8.019, 1.885, 24.454], [0.93, 10.154, 18.797], [6.265, 6.101, 18.875], [2.76, 2.129, 20.355], [8.024, 7.135, 24.45], [1.022, 5.771, 22.98], [6.296, 7.484, 20.342], [1.019, 4.332, 24.509], [9.859, 3.532, 18.702], [1.061, 3.34, 20.582], [8.062, 3.327, 20.539], [4.522, 4.326, 24.504], [0.967, 4.808, 19.153], [1.023, 6.04, 20.839], [9.779, 1.934, 22.499], [2.774, 8.43, 24.083], [6.402, 8.881, 18.837], [6.264, 3.622, 18.849], [1.21, 8.556, 20.176], [5.033, 0.294, 16.648], [8.021, 4.327, 24.505], [8.041, 6.061, 20.785], [9.776, 9.904, 22.696], [4.401, 8.491, 20.372], [8.07, 4.657, 16.973], [6.272, 4.652, 22.691], [2.794, 7.359, 20.454], [7.967, 0.788, 20.822], [4.524, 7.133, 24.449], [2.772, 7.181, 22.496], [9.784, 7.184, 22.497], [6.971, 2.244, 16.25], [8.022, 5.766, 22.978], [2.64, 9.053, 17.729], [2.77, 4.654, 22.694], [8.023, 0.516, 22.983], [4.525, 9.575, 24.508], [8.022, 9.576, 24.508], [1.025, 9.58, 24.513], [4.615, 4.799, 19.1], [9.482, 2.18, 16.651], [7.872, 10.448, 16.917], [2.66, 0.01, 15.68], [8.072, 8.568, 20.688], [4.807, 9.65, 12.824], [0.547, 0.091, 16.792], [10.084, 0.931, 13.888], [6.281, 4.335, 15.65], [9.513, 9.368, 15.279], [9.7, 8.884, 18.784], [4.489, 10.06, 18.844], [1.934, 1.155, 12.859], [1.127, 2.952, 13.714], [4.461, 3.326, 20.526], [10.095, 3.627, 15.015], [9.698, 0.942, 18.855], [1.996, 2.196, 15.726], [9.508, 5.773, 15.54], [2.618, 6.825, 14.748], [2.034, 7.169, 16.791]]}, "structure_after_r2SCAN": {"cell_angstrom": [10.5, 10.5, 30.0], "elements": "Si Si Si O O Si O Si O O O O O Si O Si O Si O O O Si O O Si O O O O O Si Si Si O Si Si O Si O O O O Si O Si O O O O O Si Si O O O Si Si O O O Si O O Si O O O O O O O O O O Hf O Hf Hf Hf O O Hf O O O O O O Hf Hf O Hf Hf O O Hf Hf O O Hf Hf Hf O O O Hf O Hf O Hf Hf O O O O O Hf O O Hf O O O O O O O O O O Hf O O O O O Hf O O Hf O O O Hf La O La O O O O Y La O Y O Y O O O O La O Y", "tags": "01111111100001010101110111110010001100111110011111000000000100001001011121112222112112211221212212122121211122121112112211112121121122212122222111111111111111111111", "positions_angstrom": [[6.223, 4.49, 6.856], [6.292, 4.345, 9.952], [8.788, 4.053, 11.322], [6.541, 1.102, 12.715], [6.966, 6.428, 14.549], [0.64, 5.818, 11.218], [0.848, 5.028, 9.804], [0.618, 0.3, 12.832], [1.851, 5.488, 12.241], [4.187, 0.811, 6.205], [7.568, 8.087, 6.307], [6.368, 3.982, 8.384], [7.666, 4.291, 6.108], [2.986, 5.943, 13.392], [9.73, 7.758, 7.788], [6.482, 1.015, 16.535], [4.166, 2.169, 8.399], [6.321, 10.037, 12.493], [9.373, 4.705, 8.042], [8.076, 3.184, 12.45], [4.418, 4.871, 16.563], [3.975, 9.448, 11.33], [4.89, 8.663, 6.66], [1.147, 9.641, 13.854], [7.428, 7.441, 13.38], [5.261, 5.56, 10.233], [6.707, 7.044, 11.967], [6.72, 9.635, 10.956], [3.679, 10.112, 8.499], [10.27, 10.38, 7.516], [6.938, 9.469, 9.35], [9.988, 9.17, 8.529], [6.169, 7.696, 7.116], [6.127, 0.39, 8.681], [5.238, 6.732, 11.354], [6.487, 2.705, 12.431], [9.416, 6.224, 5.758], [9.2, 7.764, 6.253], [9.899, 5.056, 11.986], [2.923, 4.537, 14.214], [4.338, 6.21, 12.583], [0.04, 10.005, 11.492], [0.98, 8.898, 10.783], [8.571, 9.499, 9.207], [10.389, 3.931, 9.055], [4.573, 8.067, 10.695], [9.636, 3.147, 10.266], [7.738, 4.901, 10.455], [0.45, 7.387, 11.048], [9.031, 7.486, 13.5], [9.216, 4.729, 6.412], [3.746, 9.859, 6.879], [6.428, 7.874, 8.739], [5.076, 3.48, 6.25], [2.205, 9.547, 6.338], [0.645, 10.102, 6.182], [0.906, 2.618, 6.513], [0.977, 9.071, 9.15], [0.717, 1.18, 5.71], [5.988, 3.015, 10.865], [3.995, 2.358, 6.779], [5.842, 6.102, 6.818], [2.51, 2.918, 6.387], [4.596, 0.791, 9.162], [4.279, 0.447, 10.7], [0.59, 2.769, 8.133], [10.373, 3.712, 5.836], [2.43, 9.118, 11.404], [10.183, 8.895, 5.487], [0.129, 7.749, 15.969], [7.112, 9.098, 13.563], [5.69, 3.528, 13.511], [9.725, 4.825, 22.24], [1.21, 5.181, 16.594], [7.965, 4.946, 18.64], [2.746, 6.33, 18.413], [0.976, 0.69, 22.533], [6.225, 8.599, 23.63], [2.721, 3.352, 23.632], [6.225, 10.073, 22.24], [6.377, 1.167, 18.223], [9.758, 2.369, 19.966], [6.224, 2.1, 22.047], [0.934, 0.935, 20.329], [2.596, 1.067, 18.343], [4.473, 2.056, 24.005], [0.975, 2.061, 24.005], [4.517, 0.999, 20.316], [6.213, 2.382, 19.935], [9.725, 3.354, 23.632], [2.726, 10.075, 22.246], [9.741, 7.636, 19.88], [6.222, 3.351, 23.632], [9.752, 6.226, 18.43], [0.975, 7.309, 24.006], [9.728, 8.603, 23.634], [2.685, 3.948, 16.217], [2.725, 2.103, 22.047], [2.697, 3.73, 18.27], [4.475, 0.689, 22.532], [4.472, 5.937, 22.525], [8.008, 10.15, 18.752], [6.228, 7.349, 22.043], [4.488, 6.181, 20.399], [7.971, 2.056, 24.003], [0.892, 10.325, 18.386], [6.235, 6.254, 18.434], [2.725, 2.298, 19.923], [7.976, 7.306, 23.999], [0.974, 5.942, 22.529], [6.251, 7.649, 19.896], [0.971, 4.503, 24.058], [9.84, 3.681, 18.296], [1.018, 3.503, 20.187], [8.012, 3.486, 20.105], [4.473, 4.497, 24.053], [0.917, 4.961, 18.756], [0.967, 6.22, 20.398], [9.731, 2.105, 22.048], [2.726, 8.601, 23.632], [6.356, 9.03, 18.394], [6.207, 3.771, 18.399], [1.159, 8.716, 19.732], [5.021, 0.415, 16.194], [7.973, 4.498, 24.054], [7.999, 6.23, 20.342], [9.727, 10.075, 22.245], [4.358, 8.671, 19.94], [8.078, 4.724, 16.584], [6.224, 4.822, 22.24], [2.753, 7.548, 20.025], [7.912, 0.956, 20.38], [4.476, 7.304, 23.999], [2.724, 7.352, 22.045], [9.736, 7.355, 22.046], [6.954, 2.368, 15.826], [7.974, 5.937, 22.528], [2.648, 9.207, 17.334], [2.722, 4.825, 22.243], [7.975, 0.687, 22.532], [4.477, 9.746, 24.057], [7.973, 9.747, 24.058], [0.977, 9.751, 24.062], [4.575, 4.975, 18.716], [9.448, 2.291, 16.176], [7.836, 10.572, 16.506], [2.687, 0.136, 15.284], [8.024, 8.732, 20.252], [4.734, 9.646, 12.762], [0.538, 0.264, 16.407], [9.978, 1.09, 13.682], [6.228, 4.483, 15.391], [9.516, 9.448, 15.024], [9.647, 9.043, 18.335], [4.452, 10.223, 18.412], [1.818, 1.33, 12.503], [1.251, 3.19, 13.36], [4.43, 3.501, 20.129], [10.226, 3.796, 14.667], [9.642, 1.095, 18.421], [2.086, 2.329, 15.304], [9.535, 5.888, 15.25], [2.672, 7.134, 14.379], [2.103, 7.304, 16.436]]}, "run_times": ["melt and quench of 2 cells with the learned potential PET-MAD, 64 runs (164 atoms): 2,555 to 6,030 s each on 4 vCPUs (AMD EPYC, Intel Xeon).", "r²SCAN relaxation, 128 runs (164 atoms): 91 to 1,056 s each on 16 vCPUs (AMD EPYC, Intel Xeon).", "HSE06 single point, 4 runs (164 atoms): 394 to 1,043 s each on 16 vCPUs (AMD EPYC, Intel Xeon)."]}